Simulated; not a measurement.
{"formula": "Y3Mg3IrPt2", "space_group": "P-62m", "property": "Mössbauer parameters", "of": {"nucleus": "193Ir"}, "method": {"name": "r²SCAN", "program": "dft", "known_error": "These runs use's own PAW data, which differ from the ground state's."}, "notes": ["Spin–orbit coupling is left out, which can move the gradients at and beside Ir and Pt. In our tests it moved some heavy elements' by next to nothing, and Bi's in Bi₂Se₃ by over half."], "structure": {"cell": {"a": 7.299, "c": 4.105}, "sites": [["Y", "3f", 0.4051, 0, 0], ["Mg", "3g", 0.758, 0, 0.5], ["Ir", "1a", 0, 0, 0], ["Pt", "2d", "1/3", "2/3", 0.5]], "relaxed_in": "r²SCAN", "starting_structure": "a calculated one from the Open Quantum Materials Database"}, "values": {"sites": {"Ir": {"isomer_shift_mm_per_s": 1.84, "quadrupole_splitting_mm_per_s": 0.89, "Vzz_1e21_V_per_m2": 5.77, "asymmetry": 0, "Vzz_axis": "along c"}}}, "ground_state": {"method": "r²SCAN", "program": "dft", "energy_above_hull_meV_per_atom": 10, "magnetic_order": "none"}, "notes_on_the_results": {"notes": ["The parameters are for atoms at rest. Velocities are for the γ ray of 73 keV. The splitting has the sign of eQVzz, for the ground level's tabulated quadrupole moment Q of +751 mb (Stone, IAEA, INDC(NDS)-0833, 2021).", "By Löwdin's projections in the DFT code, Ir's d orbitals hold 8.60 electrons, and dxy + dx²−y² − (dxz + dyz)/2 − dz² is −0.10, with z along the axis of Vzz. These counts move charge from anions to cations, so they compare only between sites with like neighbours, and to about 0.03 electron. A positive imbalance makes Vzz more positive, but uneven p orbitals, which aren't counted, often outweigh it.", "The isomer shift is against Ir metal, from the density at the nucleus by a straight line that is fitted to the measured shifts of 7 sites. So few sites make the known error itself unsure, and five of them are complex ions, which we calculated in salts of our own choice."]}, "run_times": {"this_property": ["r²SCAN single point with electric field gradients (9 atoms, 2,420 k-points): 2.4 min on 4 vCPUs (Intel Xeon).", "r²SCAN single point with electric field gradients on a coarser k-mesh as a check (9 atoms, 1,296 k-points): 91 s on 4 vCPUs (Intel Xeon).", "r²SCAN single point (9 atoms, 588 k-points): 29 s on 4 vCPUs (AMD EPYC).", "Together these used 18 vCPU-minutes."]}}